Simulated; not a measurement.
{"formula": "Zn2P2S6", "space_group": "C2/m", "property": "Seebeck coefficient against doping and temperature", "of": {"carriers": "electrons"}, "method": {"name": "Boltzmann equation at a constant relaxation time, on HSE06's bands with spin–orbit coupling, as our own script fitted them to its levels and r²SCAN's", "program": "The DFT code and BoltzTraP2 26.3.1"}, "notes": ["BoltzTraP2 interpolated the bands from 490 k-points that symmetry leaves distinct, and misses further points near the edges by about 1 meV.", "Each mass is that of one parabolic band with as many electrons and the same conductivity or Seebeck coefficient.", "The values without an axis are for grains of all orientations side by side. In so low a symmetry the axes are the conductivity's principal ones, which are found anew at each doping and temperature.", "While one sign of carrier conducts, the coefficient depends on how the relaxation time changes with energy, and not on its length. The second set of values has scattering in proportion to the density of states, which in doped crystals missed measurements by more, nearly always falling short, and sometimes had the wrong sign.", "Doping only moves the Fermi level in the static crystal's bands, which is crude at 10²¹ per cm³. Phonon drag and polarons are left out, and whether the crystal can be so doped or so heated isn't calculated.", "The remaining notes are on the crystal's structure and ground state.", "The gap in r²SCAN+rVV10 is typically 20 to 30% too narrow, by our tests."], "caution": "Some of these results are doubtful; see the notes after them.", "values": {"net_doping_per_cm3": [1e+18, 1e+19, 1e+20, 1e+21], "seebeck_coefficient_microvolt_per_K": {"300 K": [-359, -174, -56, -72], "600 K": [-467, -276, -143, -117], "900 K": [-584, -390, -235, -150]}, "seebeck_coefficient_with_scattering_by_density_of_states_microvolt_per_K": {"300 K": [-306, -129, -21, 32], "600 K": [-397, -205, -48, 50], "900 K": [-466, -271, -96, 26]}, "seebeck_coefficient_by_axis_microvolt_per_K": {"best conducting": {"300 K": [-360, -174, -57, -72], "600 K": [-468, -277, -145, -121], "900 K": [-587, -394, -239, -154]}, "second": {"300 K": [-359, -174, -56, -75], "600 K": [-469, -278, -146, -117], "900 K": [-587, -394, -239, -151]}, "third": {"300 K": [-357, -172, -50, -63], "600 K": [-458, -266, -126, -101], "900 K": [-560, -366, -208, -129]}}, "conductivity_over_relaxation_time_1e18_per_ohm_m_s": {"300 K": [0.086, 0.85, 7.2, 42], "600 K": [0.078, 0.76, 6.4, 39], "900 K": [0.061, 0.6, 5.2, 35]}, "conductivity_over_relaxation_time_by_axis_1e18_per_ohm_m_s": {"best conducting": {"300 K": [0.11, 1.1, 9.7, 57], "600 K": [0.1, 1.0, 8.7, 53], "900 K": [0.082, 0.81, 7.1, 49]}, "second": {"300 K": [0.11, 1.1, 9.2, 56], "600 K": [0.098, 0.96, 8.2, 52], "900 K": [0.078, 0.77, 6.8, 47]}, "third": {"300 K": [0.036, 0.35, 2.8, 13], "600 K": [0.031, 0.31, 2.4, 12], "900 K": [0.023, 0.22, 1.8, 10]}}, "fermi_level_above_the_conduction_band_bottom_eV": {"300 K": [-0.04, 0.03, 0.2, 0.4], "600 K": [-0.15, -0.02, 0.16, 0.37], "900 K": [-0.29, -0.11, 0.09, 0.34]}, "conductivity_mass_in_electron_masses": {"300 K": [0.33, 0.33, 0.39, 0.67], "600 K": [0.36, 0.37, 0.44, 0.72], "900 K": [0.46, 0.47, 0.54, 0.8]}, "seebeck_mass_in_electron_masses": {"300 K": [0.35, 0.35, 0.41, 2.5], "600 K": [0.41, 0.42, 0.62, 2.2], "900 K": [0.67, 0.69, 0.93, 2.0]}, "highest_power_factor_over_relaxation_time_1e10_W_per_m_K2_s": {"300 K": 22, "600 K": 54, "900 K": 80}, "doping_at_that_power_factor_per_cm3": {"300 K": 9e+20, "600 K": 1e+21, "900 K": 1e+21}, "seebeck_coefficient_at_that_power_factor_microvolt_per_K": {"300 K": -76, "600 K": -117, "900 K": -150}, "with_a_coefficient_of_at_least_100_microvolt_per_K": {"highest_power_factor_over_relaxation_time_1e10_W_per_m_K2_s": {"300 K": 2.7}, "doping_at_that_power_factor_per_cm3": {"300 K": 2e+19}, "seebeck_coefficient_at_that_power_factor_microvolt_per_K": {"300 K": -137}}, "gap_of_these_bands_eV": 3.18}, "structure": {"cell": {"a": 5.946, "b": 10.297, "c": 6.758, "beta": 106.93}, "sites": [["Zn", "4g", 0, 0.1674, 0], ["P", "4i", 0.4434, 0, 0.8303], ["S", "4i", 0.2505, 0, 0.2462], ["S", "8j", 0.2474, 0.3345, 0.2474]], "relaxed_in": "r²SCAN+rVV10", "starting_structure": "a calculated one from the Materials Project"}, "ground_state": {"method": "r²SCAN+rVV10", "program": "dft", "energy_above_hull_meV_per_atom": 0, "magnetic_order": "none"}, "notes_on_the_results": {"notes": ["The bands are r²SCAN's, corrected by a fit to HSE06's own levels at 53 k-points. Near the edges the fit misses a point that is left out of it by about 4 meV, on average.", "The bands have a gap of 3.18 eV, against a gap of 2.53 eV in r²SCAN with spin–orbit coupling.", "Within 0.3 eV of their bottom, the conduction bands have minima at Γ (one valley).", "The highest power factor is sought among the dopings of 10¹⁷ to 10²¹ per cm³ that give the coefficient the carriers' own sign, and leave the Fermi level within 0.5 eV of the gap. At 600 and 900 K it is still rising at one of those limits. At 300 K its coefficient is under 100 μV/K in size, so the carriers' own conduction of heat would leave a poor thermoelectric."], "on_the_method": {"known_error": "In our only tests with gaps over 1 eV in r²SCAN, on three oxides and TiCoSb, whose gaps reach 2.2 eV, it fell short of all 14 measured coefficients, typically by a third."}}, "run_times": {"this_property": ["r²SCAN single point, 2 runs (10 atoms): 4 s (48 k-points) and 12 s (192 k-points) on 4 vCPUs.", "r²SCAN single point with band energies, 3 runs (10 atoms, 48 k-points): from 10 s (bands at 54 k-points) to 14 s (bands at 119 k-points) on 4 vCPUs, summing to 37 s.", "r²SCAN+SOC single point with band energies, 8 runs (10 atoms, 48 k-points): from 5 s (bands at 4 k-points) to 22 s (bands at 117 k-points) on 16 vCPUs (AMD EPYC), summing to 2.0 min.", "Gaussian-process model of a hybrid's correction to the bands, 3 runs: 2 s each on 4 vCPUs (AMD EPYC), summing to 6 s.", "HSE06+SOC single point with band energies, 2 runs (10 atoms, 30 k-points, light settings): 90 s (bands at 23 k-points) and 3.0 min (bands at 18 k-points) on 16 vCPUs (AMD EPYC).", "BoltzTraP2, band interpolation and Boltzmann transport (10 atoms, 9 bands, 490 irreducible k-points): 6 s on 4 vCPUs (AMD EPYC).", "BoltzTraP2, band interpolation and search for valleys (10 atoms, 9 bands, 490 irreducible k-points): 3 s on 4 vCPUs (AMD EPYC).", "Together these used 1.8 vCPU-hours."]}}